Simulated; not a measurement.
{"formula": "Y2O3", "space_group": "R-3c", "property": "elastic stiffness", "method": {"name": "r²SCAN, from the stresses under strains of about 1% with the atoms relaxed, at 0 K", "program": "dft", "known_error": "In our tests of r²SCAN on semiconductors and insulators without moments, the bulk modulus was typically 6% from the measured one (167 crystals), and the shear modulus 4%, mostly too high (57)."}, "notes": ["The constants are the independent ones, in Voigt's notation, with x along a and y in the plane of a and b.", "The first three moduli are a polycrystal's, as Hill's means of Reuss's and Voigt's bounds, and they give the sound speeds and the Debye temperature. The hydrostatic bulk modulus is a single crystal's, in the limit of zero pressure. The minimum conductivity is Cahill's estimate of what vibrations alone would carry in the same solid fully disordered, at high temperature, and isn't the crystal's.", "An elastically stable crystal can still have unstable vibrations.", "The remaining notes are on the crystal's structure and ground state.", "The gap in r²SCAN is typically 20 to 30% too narrow, by our tests."], "caution": "The crystal's structure or ground state is in some doubt; see the notes after the results.", "values": {"bulk_modulus_GPa": 148, "shear_modulus_GPa": 66.6, "young_modulus_GPa": 174, "poisson_ratio": 0.3, "elastically_stable": true, "elastic_constants_GPa": {"C11": 271, "C12": 135, "C13": 94.7, "C33": 182, "C44": 68.0, "C14": 8.6}, "density_g_per_cm3": 5.15, "hydrostatic_bulk_modulus_GPa": 143, "bulk_modulus_bounds_GPa": [143, 153], "shear_modulus_bounds_GPa": [65.8, 67.5], "universal_anisotropy_index": 0.2, "bulk_over_shear_modulus": 2.22, "young_moduli_along_x_y_z_GPa": [187, 187, 138], "linear_compressibilities_along_x_y_z_per_TPa": [1.56, 1.56, 3.86], "longitudinal_sound_speed_km_per_s": 6.78, "transverse_sound_speed_km_per_s": 3.6, "mean_sound_speed_km_per_s": 4.02, "debye_temperature_K": 490, "minimum_lattice_thermal_conductivity_W_per_m_K": 1.3}, "measured": ["Measured on Y2O3 (Ia-3): Debye temperature 451 K.", "Measured on Y2O3 (cubic, Ia-3): Debye temperature 465 K (single crystal).", "Measured on Y2O3 (Ia-3): Poisson's ratio 0.299 (polycrystal, 99.7% dense, ultrasonic).", "Measured on Y2O3 (Ia-3): Poisson's ratio 0.295 (293 K).", "Measured on Y2O3 (Ia-3): Poisson's ratio 0.31 (ceramic).", "Measured on Y2O3 (Ia-3): Young's modulus 181.1 GPa (polycrystal, 293 K).", "Measured on Y2O3 (Ia-3): Young's modulus 174 GPa (ceramic).", "Measured on Y2O3 (Ia-3): bulk modulus 146 GPa (powder, equation of state).", "Measured on Y2O3 (Ia-3): bulk modulus 145 GPa.", "Measured on Y2O3 (C-type cubic bixbyite, Ia-3): bulk modulus 147 GPa (powder, high-pressure XRD).", "Measured on Y2O3 (Ia-3): density 5.01 g/cm³ (298 K).", "Measured on Y2O3 (bcc, Ia-3): density 5.03 g/cm³.", "Measured on Y2O3 (Ia-3): density 5.033 g/cm³ (theoretical (fully dense) density).", "Measured on Y2O3 (Ia-3): longitudinal speed of sound 6.88 km/s (at room temperature, by a pulse-echo method, on a polycrystal).", "Measured on Y2O3 (Ia-3): longitudinal speed of sound 6.876 km/s (polycrystal, 99.99% dense, ultrasonic pulse-echo).", "Measured on Y2O3 (Ia-3): shear modulus 65 GPa.", "Measured on Y2O3 (Ia-3): shear modulus 67 GPa.", "Measured on Y2O3 (Ia-3): transverse speed of sound 3.712 km/s (polycrystal, 99.7% dense, ultrasonic).", "Measured on Y2O3 (cubic, Ia-3): transverse speed of sound 3.609 km/s (polycrystal, 298 K, resonance).", "Measured on Y2O3 (Ia-3): transverse speed of sound 3.67 km/s (polycrystal, 99.99% dense, ultrasonic pulse-echo)."], "structure": {"cell": {"a": 5.784, "c": 15.079}, "sites": [["Y", "12c", 0, 0, 0.1417], ["O", "18e", 0.2926, 0, 0.25]], "relaxed_in": "r²SCAN", "starting_structure": "a calculated one from the Open Quantum Materials Database"}, "ground_state": {"method": "r²SCAN", "program": "dft", "energy_above_hull_meV_per_atom": 50, "magnetic_order": "none"}, "notes_on_the_results": {"notes": ["The remaining notes are on the crystal's structure and ground state.", "The crystal lies 50 meV per atom above another structure of this formula, a measured one (COD 1513300) in space group Ia-3."]}, "run_times": {"this_property": ["r²SCAN relaxation in a fixed cell for the elastic constants, 4 runs (10 atoms, 5×5×5 k-mesh, 4 steps): 8 to 9 s each on 16 vCPUs (AMD EPYC), summing to 34 s."]}}